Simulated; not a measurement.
{"formula": "CsMoBr6", "space_group": "C2/c", "property": "electric field gradients and quadrupole couplings", "method": {"name": "r²SCAN+U+rVV10 (U = 2.7 eV on Mo)", "program": "dft", "known_error": "In our tests on 74 crystals, none a known magnet or with a U, 83 quadrupole couplings lay typically 10% from the measured ones, but small ones can be far off, and in four salts with nearly degenerate d orbitals Fe's Mössbauer splittings were mostly 1.6 to 3 times too large."}, "notes": ["The gradients are for atoms at rest. Vzz is the tensor's principal value of largest size. A coupling is the size of eQVzz/h, for the isotope's tabulated quadrupole moment Q (Stone, IAEA, INDC(NDS)-0833, 2021). A site's number counts its element's sites in the structure's order.", "The gradients are those of the magnetic state, whose order, uneven filling of the orbitals or slight distortion can give a site a gradient or an asymmetry that the structure's symmetry forbids. Where it makes a site's atoms differ, the largest is given. An NQR line leaves out the hyperfine field of that order, which would split it.", "The remaining notes are on the crystal's structure and ground state.", "r²SCAN+U+rVV10 can choose the wrong magnetic order, or give one to a crystal that really has none."], "caution": "The crystal's structure or ground state is in some doubt; see the notes after the results.", "structure": {"cell": {"a": 12.406, "b": 6.51, "c": 12.789, "beta": 101.36}, "sites": [["Cs", "4e", 0, 0.0946, 0.25], ["Mo", "4c", 0.25, 0.25, 0], ["Br", "8f", 0.0756, 0.4008, 0.897], ["Br", "8f", 0.1477, 0.0675, 0.536], ["Br", "8f", 0.2124, 0.4155, 0.1674]], "relaxed_in": "r²SCAN+U+rVV10 (U = 2.7 eV on Mo)", "starting_structure": "a calculated one from the Alexandria database"}, "values": {"sites": {"Cs": {"Vzz_1e21_V_per_m2": -2.23, "asymmetry": 0.74, "isotope": "133Cs", "quadrupole_coupling_size_MHz": 0.185, "highest_NQR_line_MHz": 0.037}, "Mo": {"Vzz_1e21_V_per_m2": 11.3, "asymmetry": 0.58, "isotope": "95Mo", "quadrupole_coupling_size_MHz": 6.03, "highest_NQR_line_MHz": 1.71}, "Br1": {"Vzz_1e21_V_per_m2": 24.6, "asymmetry": 0.16, "Vzz_axis": "towards a neighbouring Mo", "isotope": "79Br", "quadrupole_coupling_size_MHz": 184, "highest_NQR_line_MHz": 92.2}, "Br2": {"Vzz_1e21_V_per_m2": 24.4, "asymmetry": 0.69, "Vzz_axis": "towards a neighbouring Mo", "isotope": "79Br", "quadrupole_coupling_size_MHz": 182, "highest_NQR_line_MHz": 98.2}, "Br3": {"Vzz_1e21_V_per_m2": 26.1, "asymmetry": 0.56, "Vzz_axis": "towards a neighbouring Mo", "isotope": "79Br", "quadrupole_coupling_size_MHz": 195, "highest_NQR_line_MHz": 102}}}, "ground_state": {"method": "r²SCAN+U+rVV10", "program": "dft", "energy_above_hull_meV_per_atom": 88, "magnetic_order": "ferromagnetic", "kind_of_order_is_decided_in_this_method": false}, "notes_on_the_results": {"notes": ["By Löwdin's projections, Br1's p orbital along the axis of Vzz holds 1.61 electrons, and the two across it 1.81 each on average; Br2's p orbital along the axis of Vzz holds 1.62 electrons, and the two across it 1.81 each on average; Br3's p orbital along the axis of Vzz holds 1.62 electrons, and the two across it 1.82 each on average. These counts move charge from anions to cations, so they compare only between sites with like neighbours, and to about 0.03 electron. In our tests such counts followed large changes of a gradient, but not always those of about 10%.", "The remaining notes are on the crystal's structure and ground state.", "The magnetic order is undecided, since the lowest states are too close to rank with confidence.", "The gap depends on the order: in r²SCAN+U+rVV10 and on the same k-points, another state, with opposed spins and no net moment, has a gap that is 0.12 eV wider.", "The electrons with a U may settle in several states, and this is the lowest that a search found in this cell.", "The gap in r²SCAN+U+rVV10 may be too narrow, but a U on Mo or W can also open a gap in a crystal that is really a metal."]}, "run_times": {"this_property": ["r²SCAN+U+rVV10 single point with electric field gradients (16 atoms, 72 k-points, spin-polarised): 52 s on 16 vCPUs (Intel Xeon).", "r²SCAN+U+rVV10 single point (16 atoms, 72 k-points, spin-polarised): 61 s on 16 vCPUs (Intel Xeon).", "Together these used 30 vCPU-minutes."]}}